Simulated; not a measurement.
{"formula": "NpCl2F2", "space_group": "P-1", "property": "magnetic ordering temperature, exchange couplings and magnons", "method": {"name": "r²SCAN+rVV10 fit to collinear orders' energies, with a classical Monte Carlo", "program": "The DFT code and UppASD 6.0.2", "known_error": "Our tests had too few crystals with such spins to give its error."}, "notes": ["The couplings are from the energies of collinear orders, with the relaxed crystal held. 19 runs were made, in cells of up to 40 atoms. The k-meshes have 12 to 24 points.", "The Curie–Weiss temperature is much rougher than an ordering temperature, and can have the wrong sign where couplings compete.", "With the same couplings, quantum spins S would have mean-field and Curie–Weiss temperatures (S + 1)/S times as large as these classical ones.", "The remaining notes are on the crystal's structure and ground state.", "A partly filled 5f shell has several states in r²SCAN, and a calculation can end in one that is up to 0.1 eV per atom above the lowest, with another gap and another ranking of the magnetic orders. An order of the 5f electrons can distort a crystal far more here than it really does: in our tests it strained a cubic one by 3.5%.", "The ground state's moments on neptunium are the spins alone, without the orbital moments that spin–orbit coupling brings. The real moments on neptunium, and their order, may be quite different, or they may vanish.", "r²SCAN puts the filled 5f levels of neptunium too high and the empty ones too low, so the real gap may be much wider than r²SCAN's, as it was by 1.5 to 2 eV in our tests of three dioxides.", "With spin–orbit coupling a gap in r²SCAN+rVV10 is usually too narrow, so it needn't be nearer the real one than the gap without.", "r²SCAN+rVV10 can choose the wrong magnetic order, or give one to a crystal that really has none."], "structure": {"cell": {"a": 6.192, "b": 6.228, "c": 6.298, "alpha": 108.99, "beta": 90.91, "gamma": 106.91}, "sites": [["Np", "2i", 0.2214, 0.2957, 0.0358], ["Cl", "2i", 0.0044, 0.6279, 0.2794], ["Cl", "2i", 0.4488, 0.1915, 0.297], ["F", "2i", 0.0834, 0.9126, 0.8252], ["F", "2i", 0.4921, 0.6696, 0.1692]], "relaxed_in": "r²SCAN+rVV10", "starting_structure": "a calculated one, made by putting other elements into a structure from the Materials Project or the Crystallography Open Database and relaxing it with the learned potential PET-OMat"}, "values": {"neel_temperature_K": null}, "ground_state": {"method": "r²SCAN+rVV10", "program": "dft", "energy_above_hull_meV_per_atom": 68, "magnetic_order": "antiferromagnetic"}, "notes_on_the_results": {"notes": ["Because of the f moments of Np, none of the figures below is given as a value.", "They are fitted to E = −Σ J e·e over pairs of unit vectors, so a positive J favours parallel spins. There are 12 couplings, out to 7.4 Å, which take in those of longer bonds. Of the couplings, 6 are too small to tell from none, and taken as none. The fit misses the energies by 0.02 meV per spin, where those energies span 1.2 meV per spin. With only 7 of the couplings it misses by 0.04, so the others may be standing in for something else, and the results are rough. The spins are Np 3.0 μB, by the orders' net moments. Spin–orbit coupling is left out, and the functional describes the f moments of Np badly, so what follows may be far from the truth.", "The chief couplings in meV, each with the first atom's number of such neighbours and how their spins lie: Np–Np −0.44 (1 at 3.78 Å, opposed), −0.11 (1 at 3.78 Å, opposed), −0.59 (1 at 4.35 Å, opposed), +0.08 (2 at 6.19 Å, parallel), +0.08 (2 at 6.23 Å, parallel), +0.02 (2 at 6.30 Å, parallel).", "All of one atom's couplings add up to: Np +1.48 meV. In such a sum each counts as positive where it favours this order. In the model, parallel spins lie 1.1 meV per spin above this order, with the structure held.", "In the model this order is stable against every small turn, so no spiral, canting or other order lies lower.", "In a classical Monte Carlo (UppASD) it orders at 3.0 K, against 5.7 K in mean field. The Curie–Weiss temperature is −3.0 K for these classical spins.", "Magnons, by UppASD's linear spin-wave theory without anisotropy: their band is 1.2 meV wide, and long waves travel at 0.44 km/s in the fastest direction and 0.13 in the slowest.", "The remaining notes are on the crystal's structure and ground state.", "The crystal's relaxation began in space group C2/m with 10 atoms in the primitive cell, and didn't keep that symmetry."]}, "run_times": {"this_property": ["r²SCAN+rVV10 single point, 19 runs (spin-polarised): from 3.1 min (20 atoms, 24 k-points) to 10 min (40 atoms, 12 k-points) on 16 vCPUs, summing to 2.3 h.", "UppASD, classical Heisenberg Monte Carlo temperature scan with the model's ground state and spin waves (4 spins and 18 couplings per cell, supercells of some thousands of spins): 14 s on 16 vCPUs (Intel Xeon).", "Together these used 36 vCPU-hours."]}}